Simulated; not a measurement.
{"formula": "C17H19N", "space_group": "P-1", "property": "relaxed structure and formation energy", "method": {"name": "r²SCAN+rVV10", "program": "dft", "known_error": "On molecular and organic crystals with hydrogen in our tests, none with a Hubbard U, it put 14 formation energies 0.1 eV per atom below their measured enthalpies, and made volumes 5% too small, on average. Its competing phases and elements may have used any of our builds. Put on one zero, their energies agreed within 0.13 meV per atom in nine of ten, but about one magnetic run in fifty ended in another state."}, "notes": ["The hull is built from a list of measured and predicted phases of these elements, in the same method. Most of those were relaxed by a learned potential and then loosely by DFT, which in a few left the potential's cell as it was.", "The formation energy leaves out zero-point energy, which matters with so much hydrogen, and in our tests those of compounds rich in N–H bonds lay 0.06 to 0.19 eV per atom below their measured enthalpies.", "The cohesive energy is relative to free atoms, and not to free molecules.", "An organic compound can lie far above the hull and still keep, since its bonds change only over high barriers.", "The groups are judged by their atoms' distances, and leave out bonds to metals.", "A label such as C1 counts that element's sites, in the structure's order.", "The formation energy is relative to graphite, H₂ molecules and N₂ molecules.", "Our list of phases has no other structure of this formula, so none was compared.", "In a crystal of molecules, the gap in r²SCAN+rVV10 was typically 35 to 45% narrower than by G₀W₀ in our tests."], "values": {"formation_energy_eV_per_atom": -0.053, "energy_above_hull_meV_per_atom": 125, "cohesive_energy_eV_per_atom": 4.92, "band_gap_eV": 3.74, "gap_is_direct": false, "least_direct_gap_eV": 3.9, "density_g_per_cm3": 1.24, "volume_Å3_per_atom": 8.58, "magnetic_order": "none", "covalent_groups_of_non_metals_per_formula_unit": {"C17H19N": 1}, "dimensions_of_bonding": 0, "is_polar": false, "nearest_neighbours_Å": {"H–N": 1.02, "C–H": 1.08, "C–C": 1.39}, "neighbours": {"C1, C2, C4, C6, C8, C11, C14, C15, C16 and C17": "1 H at 1.08 to 1.09 Å and 2 C at 1.39 to 1.40 Å (C–C–C 119 to 121°)", "C3, C5 and C7": "2 H at 1.09 to 1.10 Å (107° apart) and 2 C at 1.52 to 1.53 Å (C–C–C 110 to 111°)", "C9 and C13": "3 C at 1.39 to 1.51 Å", "C10 and C12": "1 H at 1.11 Å, 1 N at 1.46 to 1.47 Å and 2 C at 1.51 to 1.53 Å", "H1, H2, H3, H4, H5, H6, H7, H8, H9, H10, H11, H12, H13, H15, H16, H17, H18 and H19": "1 C at 1.08 to 1.11 Å", "H14": "1 N at 1.02 Å", "N": "1 H at 1.02 Å and 2 C at 1.46 and 1.47 Å (C–N–C 113°)"}, "lowest_mixture_of_other_formulas": [{"formula": "CH4", "space_group": "I-43m", "share_of_atoms": 0.54, "formation_energy_eV_per_atom": -0.258, "structure_is_from": "the Materials Project"}, {"formula": "C", "share_of_atoms": 0.351}, {"formula": "NH3", "space_group": "P2_13", "share_of_atoms": 0.108, "formation_energy_eV_per_atom": -0.365, "structure_is_from": "the Materials Project"}], "energy_above_that_mixture_meV_per_atom": 125}, "structure": {"cell": {"a": 5.414, "b": 11.168, "c": 11.042, "alpha": 74.21, "beta": 88.77, "gamma": 81.12}, "sites": [["C", "2i", 0.0082, 0.0163, 0.3096], ["C", "2i", 0.0539, 0.9151, 0.2576], ["C", "2i", 0.1231, 0.7897, 0.0315], ["C", "2i", 0.1698, 0.1053, 0.2871], ["C", "2i", 0.1797, 0.6713, -0.0138], ["C", "2i", 0.1932, 0.4306, 0.3911], ["C", "2i", 0.1972, 0.5531, 0.0964], ["C", "2i", 0.202, 0.327, 0.4956], ["C", "2i", 0.2623, 0.9002, 0.1834], ["C", "2i", 0.3144, 0.7869, 0.1325], ["C", "2i", 0.3759, 0.0923, 0.2118], ["C", "2i", 0.3836, 0.5568, 0.1972], ["C", "2i", 0.3956, 0.4443, 0.3106], ["C", "2i", 0.3823, 0.7509, 0.5577], ["C", "2i", 0.3921, 0.6473, 0.6624], ["C", "2i", 0.4144, 0.2354, 0.5212], ["C", "2i", 0.422, 0.9902, 0.1607], ["H", "2i", 0.0633, 0.2046, 0.9276], ["H", "2i", 0.0704, 0.1548, 0.7245], ["H", "2i", 0.0138, 0.5458, 0.1396], ["H", "2i", 0.0375, 0.6715, 0.9174], ["H", "2i", 0.0282, 0.502, 0.3716], ["H", "2i", 0.0421, 0.3179, 0.5565], ["H", "2i", 0.1539, 0.9747, 0.6322], ["H", "2i", 0.1221, 0.8743, 0.9531], ["H", "2i", 0.1377, 0.1838, 0.3285], ["H", "2i", 0.2542, 0.4684, 0.0648], ["H", "2i", 0.2149, 0.8205, 0.536], ["H", "2i", 0.2321, 0.6367, 0.7231], ["H", "2i", 0.3584, 0.6711, 0.9373], ["H", "2i", 0.4234, 0.6728, 0.3078], ["H", "2i", 0.4236, 0.1538, 0.6021], ["H", "2i", 0.4135, 0.0212, 0.8954], ["H", "2i", 0.4292, 0.445, 0.8456], ["H", "2i", 0.5039, 0.1605, 0.1951], ["H", "2i", 0.4999, 0.7868, 0.0882], ["N", "2i", 0.3098, 0.6724, 0.2358]], "relaxed_in": "r²SCAN+rVV10", "before_relaxation": {"source": "a measured one from the Crystallography Open Database", "space_group": "P-1", "cell": {"a": 5.645, "b": 11.226, "c": 11.528, "alpha": 73.91, "beta": 89.9, "gamma": 81.47}, "sites": [["C", "2i", 0.019, 0.0191, 0.2997], ["C", "2i", 0.0632, 0.9166, 0.2552], ["C", "2i", 0.1318, 0.7866, 0.0419], ["C", "2i", 0.1715, 0.1076, 0.276], ["C", "2i", 0.1868, 0.6682, 0.0007], ["C", "2i", 0.2023, 0.4291, 0.3927], ["C", "2i", 0.2026, 0.5517, 0.1079], ["C", "2i", 0.2118, 0.3264, 0.492], ["C", "2i", 0.2607, 0.8996, 0.1868], ["C", "2i", 0.311, 0.7856, 0.1407], ["C", "2i", 0.3659, 0.0928, 0.2076], ["C", "2i", 0.3782, 0.5559, 0.2062], ["C", "2i", 0.3915, 0.444, 0.3158], ["C", "2i", 0.4003, 0.7512, 0.5584], ["C", "2i", 0.4098, 0.648, 0.658], ["C", "2i", 0.4108, 0.2356, 0.5166], ["C", "2i", 0.4119, 0.9896, 0.1632], ["H", "2i", 0.0288, 0.2073, 0.928], ["H", "2i", 0.0411, 0.1423, 0.7286], ["H", "2i", 0.0452, 0.5454, 0.1407], ["H", "2i", 0.0619, 0.6672, 0.9435], ["H", "2i", 0.0662, 0.4899, 0.3769], ["H", "2i", 0.0829, 0.3184, 0.5425], ["H", "2i", 0.114, 0.9711, 0.6541], ["H", "2i", 0.1375, 0.8595, 0.9736], ["H", "2i", 0.1422, 0.1768, 0.3063], ["H", "2i", 0.2539, 0.4778, 0.0809], ["H", "2i", 0.2647, 0.8123, 0.542], ["H", "2i", 0.2803, 0.6406, 0.7081], ["H", "2i", 0.3376, 0.668, 0.9602], ["H", "2i", 0.397, 0.6732, 0.3027], ["H", "2i", 0.4176, 0.1659, 0.5835], ["H", "2i", 0.4547, 0.0196, 0.8828], ["H", "2i", 0.4621, 0.442, 0.827], ["H", "2i", 0.468, 0.1527, 0.1908], ["H", "2i", 0.4718, 0.782, 0.1084], ["N", "2i", 0.305, 0.6718, 0.2406]]}}, "measured": ["Measured at an unlisted temperature: a = 5.645 Å, b = 11.226 Å, c = 11.528 Å, α = 73.91°, β = 89.90° and γ = 81.47° (Maheshwaran et al., Acta Crystallographica E, 2013; COD 2238470). The relaxed volume is 8.5% smaller. In the measured cell, the relaxed fractional coordinates put every atom but H within 0.17 Å of its measured place, and every H within 0.34 Å. A measured place of H is often rough, above all where it was found with X-rays, which hardly see H and put it too near the atom that it is bonded to."], "notes_on_the_results": {"notes": ["DFT reaches this structure both by itself and after a learned potential has taken the relaxation's first steps. No distortion of lower symmetry was looked for, except any that an order of spins or orbitals brings, so the crystal may be unstable against one.", "Its volume ends 9% smaller than in the measured structure from which it began. The calculation leaves out thermal and zero-point expansion.", "The strongest bonds, judged by their lengths, form separate C₁₇H₁₉N groups, and the shortest contact between those is H–H at 2.21 Å. Between atoms other than H it is C–C at 3.51 Å.", "No moments survive from a start with parallel spins.", "The band gap is indirect, from the zone-boundary point k = (0.5, 0.5, 0.5) to the zone-boundary point k = (0, 0.5, 0). The least direct gap lies at the zone-boundary point k = (0, 0.5, 0). Here k is in the reciprocal axes of the conventional cell."]}, "run_times": {"relaxation_and_ground_state": ["The learned potential PET-MAD, first guess at the structure, which DFT may not use (74 atoms): 58 s on 4 vCPUs (AMD EPYC).", "r²SCAN+rVV10 single point, 2 runs (74 atoms, 16 k-points, spin-polarised): 15 to 17 s each on 16 vCPUs (AMD EPYC).", "r²SCAN+rVV10 relaxation, 4 runs (74 atoms): from 12 s (16 k-points, 2 steps) to 41 s (16 k-points, 14 steps) on 16 vCPUs (AMD EPYC), summing to 1.7 min.", "r²SCAN+rVV10 single point with band energies, 3 runs (74 atoms, 16 k-points): from 11 s (bands at 15 k-points) to 26 s (bands at 76 k-points) on 16 vCPUs (AMD EPYC), summing to 52 s.", "Together these used 53 vCPU-minutes."]}}